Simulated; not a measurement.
{"formula": "Ti4NbCo", "space_group": "P4/mmm", "property": "magnetic moments under pressure", "method": {"name": "r²SCAN, from cells of slightly less and more volume with the shape and atoms relaxed, at 0 K", "program": "dft", "known_error": "In our tests of r²SCAN on three strongly magnetic metals, the net moment's fall with pressure was within 12% of the measured one in two of them, but three times too small in YFe₂, and in 29 crystals whose d ln m/d ln V was 1 or more, another meta-GGA found no magnetic order in half, and typically differed by a factor of two in the rest."}, "notes": ["The remaining notes are on the crystal's structure and ground state.", "r²SCAN puts the magnetic metals Cr, Fe and Co too low in energy beside many of their compounds, so one that has been made can seem unstable, most of all where that element is among its competing phases.", "r²SCAN can give a metal moments that are too large, or that the real one lacks, and can choose the wrong order."], "caution": "The crystal's structure or ground state is in some doubt; see the notes after the results.", "structure": {"cell": {"a": 2.964, "c": 10.951}, "sites": [["Ti", "2g", 0, 0, 0.3628], ["Ti", "2h", 0.5, 0.5, 0.1911], ["Nb", "1a", 0, 0, 0], ["Co", "1d", 0.5, 0.5, 0.5]], "relaxed_in": "r²SCAN", "starting_structure": "a calculated one from the Alexandria database"}, "values": {"log_moment_slope_with_log_volume": 2.02, "hydrostatic_bulk_modulus_GPa": 134}, "ground_state": {"method": "r²SCAN", "program": "dft", "energy_above_hull_meV_per_atom": 71, "magnetic_order": "ferromagnetic", "kind_of_order_is_decided_in_this_method": false}, "notes_on_the_results": {"notes": ["With 2% less and more volume (steps of 0.02 in ln V), and the shape and atoms relaxed, in the same magnetic order, the pressure changes by +2.77 and −2.57 GPa, which is a bulk modulus of 134 GPa. Each 1% of volume changes a by 0.25% and c by 0.49%.", "The integral of the spin density's size, which is 0.33 μB per atom, changes by −4.00% when squeezed and by +4.08% when stretched, so d ln m/d ln V is 2.02. The net moment changes by −0.025 and +0.026 μB per formula unit.", "The remaining notes are on the crystal's structure and ground state.", "The magnetic order is undecided, since the lowest states are too close to rank with confidence."]}, "run_times": {"this_property": ["r²SCAN relaxation in a fixed cell, 5 runs (6 atoms, 864 k-points, spin-polarised): from 8 s (1 step) to 46 s (4 steps) on 16 vCPUs, summing to 1.8 min."]}}